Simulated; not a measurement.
{"formula": "CaAg5In2", "space_group": "Immm", "property": "Bader charges", "method": {"name": "r²SCAN, with Bader's analysis of the density", "program": "our DFT code", "known_error": "In our tests on over 100 crystals, our DFT code's and VASP's mean charges of an element differed by 0.01 e in the median, and by about 0.3 e at most, in perchlorates, where our DFT code's match a calculation with all the electrons."}, "notes": ["Sites are numbered by element in the order of the structure's list, and are given only where an element's atoms differ by 0.05 e or more.", "A Bader charge is not an oxidation state: in a salt it's usually smaller, and in an alloy it also counts how the atoms share the space.", "Our own script averages the atoms' charges, and gives any maximum of the density on a bond between two like atoms of a non-metal or metalloid to those atoms.", "Electrons between the atoms, as in an electride, count as an atom's unless the density has a maximum there."], "structure": {"cell": {"a": 3.883, "b": 7.768, "c": 11.531}, "sites": [["Ca", "2a", 0, 0, 0], ["Ag", "2d", 0.5, 0, 0.5], ["Ag", "8l", 0, 0.1946, 0.3759], ["In", "4j", 0.5, 0, 0.2436]], "relaxed_in": "r²SCAN", "starting_structure": "a calculated one from the Alexandria database"}, "values": {"mean_charges_e": {"Ca": 1.42, "Ag": -0.33, "In": 0.13}, "charges_of_unlike_sites_e": {"Ag1": -0.13, "Ag2": -0.39}, "mean_basin_volumes_Å3": {"Ca": 15.6, "Ag": 22.2, "In": 23.7}}, "ground_state": {"method": "r²SCAN", "program": "our DFT code", "energy_above_hull_meV_per_atom": 96, "magnetic_order": "none"}, "run_times": {"this_property": ["Our DFT code, r²SCAN single point with Bader charges (8 atoms, 576 k-points): 47 s on 4 vCPUs (Intel Xeon)."]}}